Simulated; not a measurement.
{"formula": "Ag2NbV2S6", "space_group": "P-1", "property": "effective masses", "method": {"name": "r²SCAN without spin–orbit coupling or phonons, as the bare bands' conductivity masses, averaged over each edge's carriers at 300 K", "program": "The DFT code and BoltzTraP2 26.3.1", "known_error": "We have no test on magnets, whose masses depend strongly on the functional."}, "notes": ["A carrier's mass is the harmonic mean over directions.", "The distance to the next band is the least at one k-point, among the states within 0.1 eV of the edge.", "The moments are held in their order, which a real crystal may have lost at 300 K. Another order, even of nearly the same energy, can halve or double a heavy mass.", "The remaining notes are on the crystal's structure and ground state.", "r²SCAN can choose the wrong magnetic order, or give one to a crystal that really has none."], "caution": "Some of these results are doubtful; see the notes after them.", "structure": {"cell": {"a": 5.962, "b": 5.963, "c": 7.341, "alpha": 82.71, "beta": 74.25, "gamma": 60.03}, "sites": [["Ag", "2i", 0.2446, 0.2403, 0.4655], ["Nb", "1a", 0, 0, 0], ["V", "2i", 0.3445, 0.3537, 0.9975], ["S", "2i", 0.0759, 0.334, 0.8013], ["S", "2i", 0.2697, 0.0024, 0.1959], ["S", "2i", 0.4052, 0.6641, 0.7875]], "relaxed_in": "r²SCAN", "starting_structure": "a calculated one from the Alexandria database"}, "values": {"electron_mass_mₑ": 2.5, "electron_masses_by_direction_mₑ": {"at 20° from [110]": 1.9, "at 25° from [1−10]": 2.3, "at 12° from [1−1−1]": 4.2}, "electron_density_of_states_mass_mₑ": 3.2, "effective_density_of_conduction_states_at_300_K_per_cm3": 1.4e+20, "distance_to_the_next_conduction_band_of_its_spin_eV": 0.01, "hole_mass_mₑ": 1.4, "hole_masses_by_direction_mₑ": {"at 18° from [1−10]": 1.1, "at 17° from [01−1]": 1.5, "at 12° from [111]": 1.7}, "hole_density_of_states_mass_mₑ": 1.3, "effective_density_of_valence_states_at_300_K_per_cm3": 3.6e+19, "distance_to_the_next_valence_band_of_its_spin_eV": 0.21}, "ground_state": {"method": "r²SCAN", "program": "dft", "energy_above_hull_meV_per_atom": 50, "magnetic_order": "antiferromagnetic"}, "notes_on_the_results": {"notes": ["The gap of these bands, 0.26 eV, is well under HSE06's, 0.79, but HSE06 can overstate the gaps of such compounds, so either may be the nearer.", "The real crystal may be a metal, without these band edges.", "The magnetic cell is twice as large as the crystal's primitive cell. That folds the bands, so the next band can be the same one, brought from another wavevector.", "The remaining notes are on the crystal's structure and ground state.", "The crystal's relaxation began in space group C2/m with 11 atoms in the primitive cell, and didn't keep that symmetry.", "Calculated moments can open a gap as narrow as this crystal's in one that is really a metal, as r²SCAN's do in TaSe₂, though a real gap may also be wider."]}, "run_times": {"this_property": ["r²SCAN single point with band energies, 6 runs (22 atoms, 100 k-points, spin-polarised): from 31 s (bands at 1 k-point) to 1.9 min (bands at 320 k-points) on 16 vCPUs (AMD EPYC), summing to 7.3 min.", "BoltzTraP2, band interpolation and Boltzmann transport (22 atoms, 16 bands, 582 irreducible k-points): 10 s on 4 vCPUs (Intel Xeon).", "Together these used 2.0 vCPU-hours."]}}